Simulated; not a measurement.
{"step": "CH3I* → CH3* + I*", "face": "MnP-type RhSi(011)", "about": "Part of a network of reactions for the thermal atomic layer deposition of RhSi on itself. The slab was cut from the crystal at rev-vdW-DF2's lattice (a = 5.570, b = 3.107, c = 6.393 Å), and is 7.0 Å thick, with its lowest 50% of atoms held and Si outermost. In rev-vdW-DF2 it had the lowest surface energy of 38 endings of 9 low-index faces that aren't polar, each in its smallest cell, at chemical potentials midway between those of the film's equilibria with its two neighbouring solids. In rev-vdW-DF2's tests of this slab with Cl, CO and an adatom, a finer k-mesh than the energies' moved an energy of adsorption by up to 0.02 eV (1.2%), and more held layers by 0.05 eV (3.8%), where the percentages are of those energies' mean size. The film is taken to be this form of the crystal, though it may grow in another, or be amorphous.", "method": "Plane-wave PAW DFT in our DFT code. rev-vdW-DF2 made the structures and vibrations, from starts that learned potentials proposed, and r²SCAN+rVV10, optB88-vdW and RPBE are single points on those structures. optB88-vdW is close kin to rev-vdW-DF2, so their agreement shows little, and RPBE has no dispersion, so it binds large fragments too weakly. A star marks what is adsorbed. Each fragment is alone in its cell on a clean face, where a film that grows is crowded and rough. Energies are electronic, with no zero-point energy unless they say so. The slab is Rh48Si48, with its lowest 48 atoms held, in a cell of 1.58 nm² by 25 Å, with a dipole correction. Its k-mesh is 2×2 shifted for structures and 2×2 shifted for energies, which are extrapolated from a Gaussian smearing of 0.2 eV. Each energy had a search for lower electronic states. rev-vdW-DF2's also tested for a magnet, and the other methods have spin only where it found one. Wavenumbers are with the slab held still, so by the reduced mass the stretch of a bond to one of its atoms is too low, by up to about half where that atom is much the lighter. Reactants and products are each at their lowest found, and apart, from runs that aren't among those timed here. Free molecules and solids were relaxed in rev-vdW-DF2 too, in cells and meshes of their own, and each method has one cutoff for them and the slab. Atoms count as bonded within 1.22 times the sum of their covalent radii plus 0.1 Å, and hollows of different stacking aren't told apart.", "search": "The learned potential PET-MAD began 18 scans and 40 guesses with the bonds half made, and refined the lowest, which it also tried at 24 other places. Another learned potential climbed from 32 copies of the lowest tops. DFT tried 3 of the lowest paths, and a lower one may exist. Moves between sites and conformers are taken to be faster than the step. One calculator jumped between all these structures, which is the likely cause of any warning on its trajectory's energy.", "known_errors": ["Against 15 barriers of small molecules on Ru, Rh, Ir and NiAl, derived from measurements (three are those of functionals that match molecular beams, one of them RPBE), the mean absolute error was 0.41 eV (46% of the mean size) in rev-vdW-DF2, 0.50 (55%) in r²SCAN+rVV10, 0.35 (39%) in optB88-vdW and 0.16 (18%) in RPBE. On average rev-vdW-DF2 put the 7 from the gas 0.56 eV (77%) too low, the 5 splittings on the surface 0.29 eV (31%) too low and the 3 recombinations 0.28 eV (22%) too high. In rev-vdW-DF2, 29 differences between them of over 0.2 eV (0.87 on average) were 58% off, and 86% had the right sign. So rev-vdW-DF2 missed our pass mark (0.2 eV and 25%, with differences under 50% off and 85% right in sign). RPBE met it. Trends between faces are barely tested. No measured case had a halogen, a precursor or a large ligand, or was on Mo or a silicide.", "A random 162 steps were searched again on PET-MAD alone, about three times as hard and from another seed. In rev-vdW-DF2 its top was over 0.1 eV lower (about 14% of a typical barrier) in 24, and that much higher in 11. Only 10 of the lower ones were converged saddles that lead to the products, and those were at most 0.5 eV lower.", "As a test of the program alone, VASP made r²SCAN+rVV10 single points on the same structures for 1099 steps of smaller fragments without spin. Its barriers differed from our DFT code's by a mean 0.004 eV (0.6% of their mean size), and by at most 0.03."], "outcome": "The top is a saddle that was converged on DFT's forces, with a negative curvature along its mode. DFT relaxations from its two sides gave the structures before and after it. Those could stop at 0.05 eV/Å, so either may be a shelf and no true minimum.", "top_above_the_reactants_eV": {"rev-vdW-DF2": 0.56, "r²SCAN+rVV10": 0.56, "optB88-vdW": 0.54, "RPBE": 0.67, "range": "0.13 eV, 22% of their mean size (0.02 eV without RPBE)"}, "top_above_the_free_molecule_eV": {"rev-vdW-DF2": -0.12, "r²SCAN+rVV10": -0.17, "optB88-vdW": -0.17, "RPBE": 0.65, "range": "0.82 eV, 295% of their mean size (0.05 eV without RPBE)", "signs": "differ, but only by RPBE's"}, "reaction_energy_eV": {"rev-vdW-DF2": -1.59, "r²SCAN+rVV10": -1.74, "optB88-vdW": -1.6, "RPBE": -1.47, "range": "0.27 eV, 17% of their mean size (0.15 eV without RPBE)", "signs": "agree"}, "rates": {"about": "By transition-state theory, at kT/h over the highest in free energy of the top and the two sides, with no tunnelling, diffusion or count of equivalent paths. Where two fragments meet, a constant is per site, and is to be multiplied by both coverages. The adsorbate's atoms vibrate harmonically on a rigid slab, with imaginary modes and those under 50 cm⁻¹ raised to that, which understates the entropy of what is loosely bound.", "°C": [200, 300, 400], "forward": {"rev-vdW-DF2_zero_point_change_to_the_top_eV": -0.04, "rev-vdW-DF2_prefactor_over_the_top_at_300_°C_per_s": "8.7e+11", "log10_rate_constant_per_s": {"rev-vdW-DF2": [6.4, 7.4, 8.1], "r²SCAN+rVV10": [6.3, 7.3, 8.0], "optB88-vdW": [6.6, 7.5, 8.2], "RPBE": [5.2, 6.4, 7.3], "range": [1.4, 1.1, 0.9], "range_without_RPBE": [0.3, 0.2, 0.2]}}, "backward": {"rev-vdW-DF2_zero_point_change_to_the_top_eV": -0.03, "rev-vdW-DF2_prefactor_over_the_top_at_300_°C_per_s": "3.2e+12", "log10_rate_constant_per_s": {"rev-vdW-DF2": [-10.2, -6.2, -3.4], "r²SCAN+rVV10": [-11.8, -7.5, -4.5], "optB88-vdW": [-10.1, -6.1, -3.3], "RPBE": [-10.0, -6.0, -3.3], "range": [1.8, 1.5, 1.2], "range_without_RPBE": [1.7, 1.4, 1.2]}}, "from_the_gas": {"about": "Of an ideal gas that is trapped at every collision, and then either leaves or takes this step, on 15 sites a nm².", "collisions_per_site_and_s_at_10_Pa": [6800.0, 6200.0, 5700.0], "log10_chance_per_collision": {"rev-vdW-DF2": [-1.9, -2.0, -2.0], "r²SCAN+rVV10": [-1.4, -1.6, -1.6], "optB88-vdW": [-1.5, -1.6, -1.7], "RPBE": [-10.1, -8.8, -7.8], "range": [8.7, 7.2, 6.2], "range_without_RPBE": [0.5, 0.4, 0.4]}}}, "in_rev-vdW-DF2": {"apart": {"CH3I*": "I to 1 Rh", "CH3*": "C to 1 Si", "I*": "I to 2 Rh and 1 Si"}, "along_the_path": {"before": {"eV_against_the_top_on_the_structures_mesh": -0.45, "parting_C1–I5_Å": 2.16, "bonded": "I to 1 Si"}, "top": {"eV_against_the_top_on_the_structures_mesh": 0.0, "parting_C1–I5_Å": 2.62, "bonded": "I to 1 Si"}, "after": {"eV_against_the_top_on_the_structures_mesh": -2.14, "parting_C1–I5_Å": 5.37, "bonded": "C to 1 Si; I to 1 Si"}}, "at_the_top": {"bonds_to_the_slab_Å": {"I5–Si(s)": [2.67]}, "own_bonds_Å": {"C1–H2": 1.09, "C1–H3": 1.08, "C1–H4": 1.09, "C1–I5": 2.62}, "bader_charge_e": -0.13, "bader_charges_e": {"C1": -0.17, "H2": 0.08, "H3": 0.09, "H4": 0.07, "I5": -0.2}, "work_function_eV": {"clean": 4.84, "with_it": 4.66}, "largest_move_of_a_slab_atom_Å": 0.15, "wavenumbers_cm-1": "337i 33 46 91 120 192 245 691 822 835 1308 1355 2957 3131 3194", "structure_Å": "C1 0.00 0.00 1.95; H2 -0.35 -0.86 1.38; H3 -0.14 1.02 1.60; H4 0.69 -0.18 2.78; I5 -2.49 0.04 2.75; Si(s) -3.08 0.27 0.15"}}, "notes": ["No barrier was sought between the gas and its adsorbed state."], "run_times": ["a search for a fragment's poses with the learned potential PET-MAD (101 atoms): 216 s on 16 vCPUs (Intel Xeon).", "a search for a step's saddles with the learned potential PET-MAD (101 atoms): 814 s on 16 vCPUs (AMD EPYC).", "rev-vdW-DF2 search for a saddle and its ends in our DFT code, with the learned potential PET-MAD choosing the steps (101 atoms): 1,015 s on 16 vCPUs (AMD EPYC).", "rev-vdW-DF2 relaxation of a slab in our DFT code (96 atoms): 34 s on 16 vCPUs (AMD EPYC).", "rev-vdW-DF2 single point on a slab in our DFT code, with a search for lower electronic states, 3 runs (96 to 101 atoms): 30 to 329 s each on 16 vCPUs (AMD EPYC, Intel Xeon).", "r²SCAN+rVV10 single point on a slab in our DFT code, with a search for lower electronic states, 2 runs (96 to 101 atoms): 138 to 145 s each on 16 vCPUs (AMD EPYC).", "optB88-vdW single point on a slab in our DFT code, with a search for lower electronic states, 2 runs (96 to 101 atoms): 26 to 60 s each on 16 vCPUs (AMD EPYC, Intel Xeon).", "RPBE single point on a slab in our DFT code, with a search for lower electronic states, 2 runs (96 to 101 atoms): 19 to 32 s each on 16 vCPUs (AMD EPYC).", "searches for saddles and their ends with a learned potential, and not DFT (101 atoms): 37 s on one shared H100.", "rev-vdW-DF2 force constants of an adsorbate by finite differences in our DFT code (101 atoms): 568 s on 16 vCPUs (AMD EPYC)."]}